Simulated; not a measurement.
{"formula": "AlTaO4", "space_group": "Pbcn", "property": "phonon spectrum", "method": {"name": "harmonic phonons by finite displacements in r²SCAN", "program": "The DFT code for the forces and phonopy 4.13 for the interpolation, with our own scripts for the force constants and sums", "known_error": "In our tests of r²SCAN on insulators without moments, the highest optical frequency at Γ, without any longitudinal shift, was typically 1.3% from the measured one (91 crystals) and the entropy at 298 K 1.2% (62), with nine in ten within about 6 and 4%, but one soft polar mode was 30% too low."}, "notes": ["The force constants are from frozen waves at 10 distinct wavevectors, on a superlattice that is at least 13 Å across.", "The LO–TO splitting is from Born charges and ε∞ found by perturbation theory with r²SCAN.", "The sums over the modes are given whether or not the crystal survives to each temperature, and leave out anharmonicity and thermal expansion.", "An instability between the calculated wavevectors could be missed, as could a weak one to a uniform strain.", "The Debye temperature is that of a Debye spectrum with the same mean frequency, and can lie far from the usual one, which rests on the sound waves.", "The dispersion's lines are in the reciprocal axes of the conventional cell, and run from Γ up to the wave that doubles the primitive cell. A point with * is interpolated, which is least sure for the lowest branches, and can make a real mode imaginary. At ζ = 0 the longitudinal modes have their shift for that direction.", "Wavevectors q are in the reciprocal axes of the conventional cell.", "The values leave out spin–orbit coupling.", "The remaining notes are on the crystal's structure and ground state.", "In a wide-gap oxide of Ti, V, Nb, Ta, Mo or W, the gap in r²SCAN is typically 0 to 15% below the measured edge of absorption, by our tests."], "structure": {"cell": {"a": 4.473, "b": 11.286, "c": 4.759}, "sites": [["Al", "4c", 0, 0.0651, 0.25], ["Ta", "4c", 0, 0.3319, 0.25], ["O", "8d", 0.2261, 0.1873, 0.081], ["O", "8d", 0.2329, 0.0573, 0.5771]], "relaxed_in": "r²SCAN", "starting_structure": "a measured one from the Crystallography Open Database"}, "values": {"has_imaginary_modes": false, "highest_frequency_cm-1": 870, "optical_frequencies_at_gamma_cm-1": [90, 109, 116, 132, 155, 164, 170, 178, 178, 191, 200, 211, 258, 276, 286, 287, 296, 296, 336, 341, 344, 357, 357, 358, 365, 386, 402, 411, 416, 421, 422, 424, 436, 441, 442, 446, 452, 455, 456, 468, 472, 481, 494, 499, 506, 510, 522, 537, 539, 541, 542, 543, 552, 554, 593, 598, 607, 618, 621, 629, 638, 645, 744, 746, 791, 844, 845, 855, 870], "frequencies_at_zone_boundary_cm-1": {"q = (0, 1/2, 0)": [50, 50, 73, 73, 107, 107, 137, 137, 164, 164, 169, 169, 200, 200, 238, 238, 279, 279, 293, 293, 337, 337, 338, 338, 352, 352, 379, 379, 386, 386, 414, 414, 421, 421, 436, 436, 447, 447, 449, 449, 468, 468, 475, 475, 492, 492, 494, 494, 536, 536, 538, 538, 545, 545, 551, 551, 586, 586, 614, 614, 619, 619, 639, 639, 745, 745, 799, 799, 851, 851, 868, 868], "q = (1/2, 1/2, 1/2)": [90, 90, 90, 90, 149, 149, 149, 149, 174, 174, 174, 174, 259, 259, 259, 259, 319, 319, 319, 319, 329, 329, 329, 329, 357, 357, 357, 357, 385, 385, 385, 385, 405, 405, 405, 405, 431, 431, 431, 431, 456, 456, 456, 456, 492, 492, 492, 492, 516, 516, 516, 516, 550, 550, 550, 550, 572, 572, 572, 572, 634, 634, 634, 634, 759, 759, 759, 759, 853, 853, 853, 853], "q = (1/2, 0, 1/2)": [92, 92, 92, 92, 140, 140, 140, 140, 182, 182, 182, 182, 258, 258, 258, 258, 321, 321, 321, 321, 327, 327, 327, 327, 357, 357, 357, 357, 382, 382, 382, 382, 403, 403, 403, 403, 440, 440, 440, 440, 457, 457, 457, 457, 482, 482, 482, 482, 525, 525, 525, 525, 551, 551, 551, 551, 567, 567, 567, 567, 636, 636, 636, 636, 759, 759, 759, 759, 853, 853, 853, 853], "q = (1/2, 1/2, 0)": [104, 104, 116, 116, 145, 145, 152, 152, 158, 158, 209, 209, 224, 224, 274, 274, 293, 293, 305, 305, 318, 318, 326, 326, 346, 346, 357, 357, 388, 388, 392, 392, 397, 397, 432, 432, 448, 448, 460, 460, 464, 464, 484, 484, 508, 508, 518, 518, 533, 533, 535, 535, 550, 550, 573, 573, 587, 587, 589, 589, 607, 607, 655, 655, 663, 663, 830, 830, 842, 842, 868, 868], "q = (0, 0, 1/2)": [104, 104, 110, 110, 147, 147, 158, 158, 163, 163, 189, 189, 246, 246, 251, 251, 296, 296, 304, 304, 313, 313, 351, 351, 353, 353, 373, 373, 403, 403, 406, 406, 411, 411, 419, 419, 445, 445, 446, 446, 459, 459, 471, 471, 503, 503, 504, 504, 511, 511, 522, 522, 558, 558, 565, 565, 589, 589, 598, 598, 613, 613, 622, 622, 785, 785, 799, 799, 842, 842, 849, 849], "q = (1/2, 0, 0)": [105, 105, 115, 115, 141, 141, 147, 147, 170, 170, 196, 196, 233, 233, 280, 280, 280, 280, 304, 304, 325, 325, 328, 328, 336, 336, 374, 374, 377, 377, 390, 390, 406, 406, 431, 431, 434, 434, 459, 459, 481, 481, 494, 494, 502, 502, 512, 512, 516, 516, 539, 539, 553, 553, 571, 571, 588, 588, 598, 598, 616, 616, 629, 629, 679, 679, 819, 819, 858, 858, 862, 862], "q = (0, 1/2, 1/2)": [109, 109, 109, 109, 152, 152, 152, 152, 175, 175, 175, 175, 247, 247, 247, 247, 308, 308, 308, 308, 316, 316, 316, 316, 372, 372, 372, 372, 406, 406, 406, 406, 414, 414, 414, 414, 446, 446, 446, 446, 465, 465, 465, 465, 496, 496, 496, 496, 523, 523, 523, 523, 564, 564, 564, 564, 588, 588, 588, 588, 621, 621, 621, 621, 791, 791, 791, 791, 846, 846, 846, 846]}, "dispersion_cm-1": {"(ζ, 0, 0)": {"ζ = 0": [0, 0, 0, 90, 109, 116, 136, 155, 164, 170, 178, 191, 200, 211, 258, 260, 276, 286, 296, 296, 306, 336, 341, 344, 357, 358, 365, 377, 386, 402, 416, 421, 422, 424, 437, 441, 442, 446, 452, 455, 455, 469, 472, 474, 481, 494, 499, 510, 522, 537, 539, 541, 542, 543, 552, 554, 585, 593, 598, 607, 618, 629, 638, 645, 744, 746, 791, 844, 845, 855, 858, 870], "ζ = 1/4*": [73, 88, 107, 114, 122, 126, 130, 154, 160, 168, 176, 187, 229, 251, 256, 274, 275, 285, 289, 294, 319, 331, 334, 338, 344, 350, 378, 379, 380, 392, 398, 406, 412, 427, 428, 441, 441, 447, 454, 459, 463, 465, 472, 483, 488, 494, 500, 516, 518, 523, 531, 545, 550, 553, 560, 570, 580, 583, 588, 603, 623, 627, 628, 646, 688, 721, 817, 831, 854, 855, 856, 867], "ζ = 1/2": [105, 105, 115, 115, 141, 141, 147, 147, 170, 170, 196, 196, 233, 233, 280, 280, 280, 280, 304, 304, 325, 325, 328, 328, 336, 336, 374, 374, 377, 377, 390, 390, 406, 406, 431, 431, 434, 434, 459, 459, 481, 481, 494, 494, 502, 502, 512, 512, 516, 516, 539, 539, 553, 553, 571, 571, 588, 588, 598, 598, 616, 616, 629, 629, 679, 679, 819, 819, 858, 858, 862, 862]}, "(0, ζ, 0)": {"ζ = 0": [0, 0, 0, 90, 109, 116, 132, 155, 164, 170, 178, 178, 191, 200, 211, 258, 276, 286, 287, 296, 336, 336, 341, 344, 357, 357, 358, 365, 386, 411, 412, 416, 421, 422, 424, 437, 441, 442, 452, 455, 456, 469, 472, 481, 492, 494, 499, 506, 522, 537, 539, 541, 542, 543, 552, 554, 582, 593, 607, 618, 621, 622, 629, 645, 744, 746, 791, 808, 844, 855, 867, 870], "ζ = 1/4*": [30, 31, 56, 83, 91, 130, 134, 146, 159, 165, 172, 177, 195, 206, 215, 256, 278, 280, 289, 295, 335, 336, 340, 347, 349, 354, 367, 371, 387, 403, 412, 414, 418, 423, 434, 439, 440, 444, 450, 454, 459, 472, 473, 477, 492, 494, 496, 500, 528, 537, 539, 541, 541, 546, 550, 554, 583, 591, 609, 618, 618, 620, 633, 643, 744, 746, 793, 805, 846, 854, 868, 869], "ζ = 1/2": [50, 50, 73, 73, 107, 107, 137, 137, 164, 164, 169, 169, 200, 200, 238, 238, 279, 279, 293, 293, 337, 337, 338, 338, 352, 352, 379, 379, 386, 386, 414, 414, 421, 421, 436, 436, 447, 447, 449, 449, 468, 468, 475, 475, 492, 492, 494, 494, 536, 536, 538, 538, 545, 545, 551, 551, 586, 586, 614, 614, 619, 619, 639, 639, 745, 745, 799, 799, 851, 851, 868, 868]}, "(0, 0, ζ)": {"ζ = 0": [0, 0, 0, 90, 116, 126, 132, 155, 164, 170, 178, 178, 191, 211, 258, 258, 280, 286, 287, 296, 296, 336, 341, 344, 357, 358, 365, 377, 386, 402, 411, 416, 421, 422, 425, 441, 442, 446, 452, 455, 456, 469, 472, 481, 491, 499, 506, 510, 522, 537, 539, 541, 542, 543, 548, 552, 586, 593, 598, 607, 621, 629, 638, 645, 744, 746, 791, 834, 844, 845, 855, 870], "ζ = 1/4*": [63, 88, 98, 113, 116, 124, 138, 164, 167, 175, 190, 205, 210, 230, 239, 254, 269, 280, 286, 300, 329, 336, 350, 350, 357, 364, 376, 378, 384, 395, 408, 412, 418, 427, 436, 439, 440, 444, 445, 451, 460, 463, 464, 482, 484, 487, 488, 505, 521, 526, 530, 533, 537, 552, 557, 562, 585, 595, 596, 599, 620, 628, 629, 636, 760, 763, 801, 825, 837, 843, 850, 863], "ζ = 1/2": [104, 104, 110, 110, 147, 147, 158, 158, 163, 163, 189, 189, 246, 246, 251, 251, 296, 296, 304, 304, 313, 313, 351, 351, 353, 353, 373, 373, 403, 403, 406, 406, 411, 411, 419, 419, 445, 445, 446, 446, 459, 459, 471, 471, 503, 503, 504, 504, 511, 511, 522, 522, 558, 558, 565, 565, 589, 589, 598, 598, 613, 613, 622, 622, 785, 785, 799, 799, 842, 842, 849, 849]}}, "density_of_states": {"bin_width_cm-1": 50, "percent_of_modes": [0, 3, 7, 7, 3, 6, 8, 9, 11, 11, 10, 8, 6, 1, 1, 2, 3, 4]}, "mean_frequency_cm-1": 433, "mean_frequency_by_element_cm-1": {"Al": 423, "Ta": 179, "O": 499}, "debye_temperature_of_the_mean_frequency_K": 830, "widest_gap_cm-1": 0, "zero_point_energy_meV_per_atom": 80.5, "vibrational_free_energy_meV_per_atom": {"50 K": 80, "100 K": 80, "200 K": 74, "298 K": 62, "600 K": -7, "1000 K": -153}, "vibrational_entropy_J_per_K_mol_atoms": {"50 K": 0.6, "100 K": 2.6, "200 K": 8.5, "298 K": 14.5, "600 K": 28.7, "1000 K": 40.6}, "isochoric_heat_capacity_J_per_K_mol_atoms": {"50 K": 1.5, "100 K": 5.0, "200 K": 12.6, "298 K": 17.3, "600 K": 22.5, "1000 K": 24.0}, "isochoric_specific_heat_at_298_K_J_per_g_K": 0.382, "mean_on_site_force_constant_N_per_m": {"Al": 315, "Ta": 499, "O": 264}, "rms_displacement_along_one_axis_at_298_K_Å": {"Al": 0.057, "Ta": 0.05, "O": 0.063}, "rms_displacement_along_one_axis_at_0_K_Å": {"Al": 0.042, "Ta": 0.026, "O": 0.05}, "rms_displacement_by_axis_at_298_K_Å": {"Al": {"a": 0.062, "b": 0.056, "c": 0.054}, "Ta": {"a": 0.048, "b": 0.049, "c": 0.053}, "O": {"a": 0.064, "b": 0.062, "c": 0.062}}}, "measured": ["Measured on TaAlO4 (C2/m): heat capacity 97.08 J/(mol K) (polycrystal, 273 K, DSC)."], "ground_state": {"method": "r²SCAN", "program": "dft", "energy_above_hull_meV_per_atom": 0, "magnetic_order": "none"}, "notes_on_the_results": {"notes": ["The optical frequencies at Γ are without the shift of the longitudinal modes, which takes none above the highest.", "The zone's boundary is listed only where a wave doubles the cell. The softest mode there has 80% of its kinetic energy on Ta and 13% on O. Ta moves furthest.", "The spectrum has no gap wider than 6 cm⁻¹."]}, "run_times": {"this_property": ["r²SCAN single point (24 atoms, 64 k-points): 19 s on 4 vCPUs (AMD EPYC).", "r²SCAN single point, 122 runs: from 7 s (24 atoms, 64 k-points) to 59 s (96 atoms, 16 k-points) on 16 vCPUs, summing to 53 min.", "r²SCAN DFPT permittivity and Born charges with their ground state (24 atoms, 40 k-points, further k-points of its own for the field's response): 11 s on 16 vCPUs (AMD EPYC).", "phonopy, phonon spectrum and thermal properties from given force constants (24 atoms): 6 s on 4 vCPUs (AMD EPYC).", "phonopy, phonon density of states from given force constants (24 atoms): 3 s on 4 vCPUs (AMD EPYC).", "phonopy, phonon dispersion from given force constants (24 atoms): 2 s on 4 vCPUs (AMD EPYC).", "Together these used 14 vCPU-hours."]}}